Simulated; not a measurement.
{"formula": "Ac2MnNpO8", "space_group": "P-1", "property": "relaxed structure and formation energy", "method": {"name": "r²SCAN", "program": "dft", "known_error": "On compounds of Pa to Cm in our tests, with or without rVV10, it missed over 50 measured formation enthalpies by 0.07 to 0.08 eV per atom and 147 volumes by 2.2% on average."}, "notes": ["A learned potential took the relaxation's first steps, and DFT finished it. No distortion of lower symmetry was looked for, except any that an order of spins or orbitals brings, so the crystal may be unstable against one.", "The values with spin–orbit coupling rest on a further run, with no atom moved and the spins started along c. All the others leave it out. With Pa to Cm we haven't tested the coupling's effect on the formation energy against measurement, and it can differ much between functionals and between programs.", "The hull is built from a list of measured and predicted phases of these elements, in the same method. Most of those were relaxed by a learned potential and then loosely by DFT, which in a few left the potential's cell as it was.", "In our tests the cohesive energies of 22 transition metals missed by 0.4 eV per atom on average, and a compound carries its elements' errors in proportion.", "In our tests the cohesive energies of Th to Cm missed by up to 1 eV per atom.", "A label such as O1 counts that element's sites, in the structure's order.", "Our list of phases has no other structure of this formula, so none was compared.", "Actinium and neptunium have no stable isotopes, so this crystal is radioactive.", "Its gap is called direct or indirect in the zone of the magnetic cell, which is twice as large as the crystal's primitive cell and folds its bands.", "r²SCAN can choose the wrong magnetic order, or give one to a crystal that really has none."], "caution": "Some of these results are doubtful; see the notes after them.", "values": {"formation_energy_eV_per_atom": -2.973, "energy_above_hull_meV_per_atom": 150, "cohesive_energy_eV_per_atom": 6.09, "band_gap_eV": 0.62, "gap_is_direct": true, "least_direct_gap_eV": 0.62, "density_g_per_cm3": 7.89, "volume_Å3_per_atom": 15.34, "magnetic_order": "antiferromagnetic", "kind_of_order_is_decided_in_this_method": true, "net_moment_μB_per_formula_unit": 0.0, "formation_energy_with_spin_orbit_eV_per_atom": -2.997, "band_gap_with_spin_orbit_eV": 0.54, "dimensions_of_bonding": 3, "is_polar": false, "nearest_neighbours_Å": {"Mn–O": 1.86, "Np–O": 1.9, "Ac–O": 2.42}, "neighbours": {"Mn": "4 O (2 at 1.86 and 2 at 1.94 Å) [MnO₄ square]", "Ac": "8 O at 2.42 to 2.78 Å", "Np": "6 O (2 at 1.90, 2 at 1.94 and 2 at 2.34 Å) [NpO₆ octahedron, uneven bonds, angles 79 to 101°; 2 more O at 3.10 Å]", "O1": "1 Mn at 1.94 Å, 1 Np at 2.34 Å and 2 Ac at 2.64 and 2.75 Å", "O2 and O4": "1 Np at 1.90 to 1.94 Å and 2 Ac at 2.53 to 2.78 Å", "O3": "1 Mn at 1.86 Å and 2 Ac at 2.42 and 2.44 Å"}, "shortest_distances_of_other_pairs_Å": {"Mn–Ac": 3.52, "Ac–Np": 3.79, "Ac–Ac": 3.86, "Mn–Np": 3.89}, "lowest_mixture_of_other_formulas": [{"formula": "AcNpO4", "space_group": "C2/c", "share_of_atoms": 0.292, "formation_energy_eV_per_atom": -3.589, "structure_is_from": "our own calculations"}, {"formula": "Ac4Mn3O12", "space_group": "R-3m", "share_of_atoms": 0.264, "formation_energy_eV_per_atom": -3.011, "structure_is_from": "our own calculations"}, {"formula": "AcNpO5", "space_group": "Immm", "share_of_atoms": 0.243, "formation_energy_eV_per_atom": -3.088, "structure_is_from": "Alexandria"}, {"formula": "Ac4Mn6O19", "space_group": "I23", "share_of_atoms": 0.201, "formation_energy_eV_per_atom": -2.635, "structure_is_by_analogy": true}], "energy_above_that_mixture_meV_per_atom": 150}, "structure": {"cell": {"a": 4.46, "b": 5.452, "c": 7.774, "alpha": 80.67, "beta": 85.86, "gamma": 81.06}, "sites": [["Mn", "1a", 0, 0, 0], ["Ac", "2i", 0.4568, 0.4403, 0.7658], ["Np", "1b", 0, 0, 0.5], ["O", "2i", 0.0261, 0.1608, 0.7585], ["O", "2i", 0.095, 0.2807, 0.3385], ["O", "2i", 0.3227, 0.7531, 0.9607], ["O", "2i", 0.3941, 0.7909, 0.4918]], "relaxed_in": "r²SCAN", "before_relaxation": {"source": "a calculated one from the Alexandria database", "space_group": "P-1", "cell": {"a": 4.494, "b": 5.512, "c": 7.806, "alpha": 81.71, "beta": 86.54, "gamma": 81.13}, "sites": [["Mn", "1a", 0, 0, 0], ["Ac", "2i", 0.4612, 0.4485, 0.7628], ["Np", "1b", 0, 0, 0.5], ["O", "2i", 0.0367, 0.1637, 0.7554], ["O", "2i", 0.0939, 0.2782, 0.3367], ["O", "2i", 0.3271, 0.7489, 0.9654], ["O", "2i", 0.3948, 0.79, 0.4914]]}}, "notes_on_the_results": {"notes": ["Through its 4 O, Mn shares edges with 2 Ac, and corners with 4 Ac and 2 Np. Through its 8 O, Ac shares edges with 1 Mn, 4 Ac and 2 Np, and corners with 2 Mn and 2 Np. Through its 6 O, Np shares edges with 4 Ac, and corners with 2 Mn and 4 Ac.", "The formation energy is relative to antiferromagnetic δ-Mn (lower in r²SCAN than its usual form), fcc Ac, α-Np and O₂ molecules.", "Spin–orbit coupling changes the gap by at most a third, and on average narrows the direct gaps by under a third of the least one, so the bands are taken not to be inverted by it.", "Without a U, the gap in r²SCAN of a compound with moments on an open d shell can be several times too narrow."]}, "run_times": {"relaxation_and_ground_state": ["The learned potential PET-OMat, first guess at the structure, which DFT may not use (12 atoms): 9 s on 4 vCPUs (Intel Xeon).", "r²SCAN single point (12 atoms, 60 k-points, spin-polarised): 61 s on 4 vCPUs (Intel Xeon).", "r²SCAN single point, 16 runs (spin-polarised): from 14 s (24 atoms, 56 k-points, light settings) to 1.8 min (24 atoms, 128 k-points) on 16 vCPUs (Intel Xeon), summing to 7.7 min.", "r²SCAN relaxation (12 atoms, 112 k-points, spin-polarised, 11 steps): 3.2 min on 16 vCPUs (Intel Xeon).", "r²SCAN single point with band energies, 4 runs (24 atoms, spin-polarised): from 30 s (36 k-points, bands at 12 k-points) to 1.7 min (128 k-points, bands at 211 k-points) on 16 vCPUs (Intel Xeon), summing to 4.2 min.", "r²SCAN+SOC single point with band energies, 2 runs (24 atoms, 36 k-points): 4.2 min (bands at 12 k-points) and 31 min (with a search for the band edges over many further k-points) on 16 vCPUs.", "Together these used 14 vCPU-hours."]}}